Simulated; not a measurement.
{"formula": "Ca4Au3Si", "space_group": "Pmm2", "property": "orbital make-up of the electronic states", "method": {"name": "r²SCAN, with Löwdin's projections of the states", "program": "our DFT code", "known_error": "In our tests on 61 crystals, our DFT code and VASP agreed within 0.05 eV on a centre and 1 point on a share nine times in ten, but another choice of orbitals often changes a share by 10 to 60% of itself, and typically moves a centre by 0.1 eV, or by 0.3 for an early metal's d and 0.7 for a metal's p."}, "notes": ["Our DFT code projects the states on free atoms' orbitals, made orthogonal by Löwdin's method, and our own script averages over energy, so counts and shares are approximate.", "A shell's centre is the mean energy of the middle 80% of its filled states, over all its element's atoms, and its marks are the means around their 10% and 90% points. Its count includes its share of the bonds, so a formally empty shell has one too.", "Energies are from the Fermi level, and states are counted down to −12 eV, or −17 for Si 3p. A shell may have gaps between its marks, so its centre is a mean and needn't be a level. Weight in a distant band can pull a mark far out, and the centre too.", "Densities of states are of both spins, and are converged to about 5%, except beside narrow peaks and in dips. Those at the Fermi level are averaged over about 0.1 eV, so beside a steep edge they take in its tail.", "The rest of the states lies in shells that aren't named, such as most elements' outer s, or in no orbital, as between the atoms. Most metals' empty p shells aren't projected on, so their neighbours' counts and shares take in part of that weight.", "The empty d shell of Ca is projected on for the shares, and not for the counts.", "The d shell of Ca is wide enough to take in part of the neighbours' states, so its weight at the Fermi level can be too high.", "These states are calculated without spin–orbit coupling, which would split Au 5d."], "values": {"filled_shells": {"Au 5d": {"electrons_per_atom": 9.8, "centre_eV": -4.82, "lower_mark_eV": -5.7, "upper_mark_eV": -3.9}, "Si 3p": {"electrons_per_atom": 3.9, "centre_eV": -1.85, "lower_mark_eV": -5.0, "upper_mark_eV": -0.3}}, "states_at_the_fermi_level_per_eV_per_atom": 0.53, "mean_states_per_eV_per_atom_in_ranges_from_the_fermi_level": {"−1.5 to 0 eV": 0.42, "−0.3 to 0 eV": 0.61, "0 to 0.3 eV": 0.56, "0 to 1.5 eV": 0.54}, "shares_at_the_fermi_level_percent": {"Ca 3d": 39, "Si 3p": 20, "Au 5d": 3, "the rest": 38}, "states_at_the_fermi_level_per_eV_per_atom_of_its_element": {"Ca 3d": 0.41, "Au 5d": 0.043, "Si 3p": 0.87}}, "structure": {"cell": {"a": 4.046, "b": 4.474, "c": 11.037}, "sites": [["Ca", "1a", 0, 0, 0], ["Ca", "1b", 0, 0.5, 0.2792], ["Ca", "1c", 0.5, 0, 0.4933], ["Ca", "1d", 0.5, 0.5, 0.7848], ["Au", "1a", 0, 0, 0.7203], ["Au", "1b", 0, 0.5, 0.5601], ["Au", "1c", 0.5, 0, 0.2046], ["Si", "1d", 0.5, 0.5, 0.0698]], "relaxed_in": "r²SCAN", "starting_structure": "a calculated one from the Alexandria database"}, "ground_state": {"method": "r²SCAN", "program": "our DFT code", "energy_above_hull_meV_per_atom": 58, "magnetic_order": "none"}, "notes_on_the_results": {"notes": ["Within 1.5 eV of the Fermi level the density of states, per eV and atom and averaged over about 0.1 eV, is highest (0.69) at +0.35 eV. Within 1.5 eV of the Fermi level it is lowest (0.26) at −1.00 eV."]}, "run_times": {"this_property": ["Our DFT code, r²SCAN single point with density of states, 2 runs (8 atoms, 288 k-points, 1,440-point k-mesh for the density of states): 40 to 42 s each on 16 vCPUs (AMD EPYC).", "Of these, the runs added for the analysis of the shells (methods run: r²SCAN) used 11 vCPU-minutes.", "Of these, the runs added for the analysis of the Fermi level (methods run: r²SCAN) used 11 vCPU-minutes.", "A calculation may also rest on runs that weren't added for it."]}}